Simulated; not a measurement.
{"formula": "HgI2", "space_group": "I4_1/amd", "property": "Bader charges", "method": {"name": "r²SCAN+rVV10, with Bader's analysis of the density", "program": "our DFT code", "known_error": "In our tests on over 100 crystals, our DFT code's and VASP's mean charges of an element differed by 0.01 e in the median, and by about 0.3 e at most, in perchlorates, where our DFT code's match a calculation with all the electrons."}, "notes": ["Sites are numbered by element in the order of the structure's list, and are given only where an element's atoms differ by 0.05 e or more.", "A Bader charge is not an oxidation state: in a salt it's usually smaller, and in an alloy it also counts how the atoms share the space.", "Our own script averages the atoms' charges, and gives any maximum of the density on a bond between two like atoms of a non-metal or metalloid to those atoms.", "The values leave out spin–orbit coupling.", "The remaining notes are on the crystal's structure and ground state.", "The gap of a halide in r²SCAN+rVV10 is typically 25 to 35% too narrow, by our tests.", "With spin–orbit coupling a gap in r²SCAN+rVV10 is usually too narrow, so it needn't be nearer the real one than the gap without."], "caution": "The crystal's structure or ground state is in some doubt; see the notes after the results.", "values": {"mean_charges_e": {"Hg": 0.44, "I": -0.22}, "charges_of_unlike_sites_e": {"I1": -0.2, "I2": -0.25, "I3": -0.22}, "mean_basin_volumes_Å3": {"Hg": 28.0, "I": 46.3}}, "structure": {"origin_choice": 2, "cell": {"a": 8.834, "c": 24.74}, "sites": [["Hg", "16h", 0, 0.0041, 0.3116], ["I", "8e", 0, 0.25, 0.2399], ["I", "8e", 0, 0.25, 0.7587], ["I", "16g", 0.2357, 0.4857, 0.875]], "relaxed_in": "r²SCAN+rVV10", "starting_structure": "a measured one from the Crystallography Open Database"}, "ground_state": {"method": "r²SCAN+rVV10", "program": "our DFT code", "energy_above_hull_meV_per_atom": 0, "magnetic_order": "none"}, "notes_on_the_results": {"notes": ["The remaining notes are on the crystal's structure and ground state.", "The ground state's band edges weren't searched for again with spin–orbit coupling, so its gap with that may be too wide."]}, "run_times": {"this_property": ["Our DFT code, r²SCAN+rVV10 single point with Bader charges (24 atoms, 36 k-points): 19 s on 16 vCPUs (AMD EPYC)."]}}